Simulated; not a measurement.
{"formula": "MgCuAu2", "space_group": "P4/mmm", "property": "optical response and colour of a metal", "method": {"name": "r²SCAN", "program": "dft", "known_error": "In our tests on 21 metals, its reflectance near 633 nm missed the measured one by 4 percentage points in the median, but by 19 to 28 in copper, TiN and AuAl₂, and in an earlier test by 38 in VN."}, "notes": ["The spectrum is that of independent particles, without local fields or spin–orbit coupling. The free electrons' damping isn't calculated, but taken as 0.1 eV. The transitions between bands are smeared by 0.1 eV, and their lifetimes, which would smooth peaks and dips, are left out.", "A reflectance is a flat surface's at normal incidence, and the colour is that of its mirror reflection in daylight. They and ε are means over polarisations. The film is free-standing and has that mean ε, and the sunlight is AM1.5G. The sphere is far smaller than the wavelength, and a value for a range is a mean over photon energy.", "r²SCAN puts the filled d bands of Cu and Au too high, so any transitions from them begin too low, in a true metal by some tenths of an eV.", "The lowest plasmon is taken as the first energy at which ε₁ rises through zero with an ε₂ under 2, or under 5 if that zero is sharp."], "structure": {"cell": {"a": 4.151, "c": 3.667}, "sites": [["Mg", "1a", 0, 0, 0], ["Cu", "1c", 0.5, 0.5, 0], ["Au", "2e", 0, 0.5, 0.5]], "relaxed_in": "r²SCAN", "starting_structure": "a calculated one from the Alexandria database"}, "values": {"unscreened_plasma_energy_of_free_electrons_eV": 8.48, "least_unscreened_plasma_energy_over_polarisations_eV": 7.78, "polarisation_of_plasmon_and_onset": "across c", "lowest_plasmon_eV": null, "interband_onset_eV": null, "reflectance_percent": {"450 nm": 64, "550 nm": 62, "633 nm": 75, "650 nm": 78}, "permittivity_at_633_nm": {"ε1": -11, "ε2": 7.6}, "interband_ε2": {"0.5 eV": 44, "0.75 eV": 14, "1 eV": 9.3, "1.25 eV": 7.0, "1.5 eV": 6.3, "2 eV": 7.0, "3 eV": 7.3, "5 eV": 4.3}, "plasmonic_quality_−ε1/ε2_at_633_nm": 1.5, "colour_CIELAB": {"L*": 84, "a*": 5, "b*": 0, "C*": 5}, "sunlight_absorbed_by_an_opaque_piece_percent": 20, "daylight_through_a_10_nm_film_percent": 35, "width_of_hyperbolic_range_eV": 0.0, "absorption_of_a_small_sphere_in_water_um2_per_um3": {"400 to 700 nm": 22, "700 to 1350 nm": 1.7}, "mean_interband_ε2_from_800_to_2500_nm": 12}, "ground_state": {"method": "r²SCAN", "program": "dft", "energy_above_hull_meV_per_atom": 27, "magnetic_order": "none"}, "notes_on_the_results": {"notes": ["The free electrons' plasma energy is 8.48 eV (8.8 across c and 7.8 along c). The plasmon is given for light polarised across c, where the crystal conducts best. That polarisation's ε₁ first rises through zero at 7.92 eV, but with an ε₂ of 2.5 that is too damped to count as a plasmon. With such a loss a zero counts only if its width is under a fifth of its energy, and this one's width is more than that energy. That polarisation has no plasmon up to 22 eV.", "Up to 8 eV, the mean ε₂ of the transitions between bands has a local peak of 11 at 2.4 eV. For light polarised across c, the ε₂ of the transitions between bands is already over 1 at 0.3 eV, the lowest energy that is looked at, so no onset is given.", "At 633 nm, depending on the polarisation, it reflects 78% across c and 69% along c, a contrast of 8 points by the unrounded values.", "The absorption of a small sphere of it in water has no strong, clear peak between 0.5 and 5 eV, but rises to 106 μm² per μm³ by 5 eV. The sphere's plasmon needs ε₁ near −3.5 and a small ε₂."]}, "run_times": {"this_property": ["r²SCAN single point with independent-particle optics (4 atoms, 972 k-points, 55 bands, k·p interpolation between the k-points): 50 s on 4 vCPUs (AMD EPYC)."]}}